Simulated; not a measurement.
{"formula": "Sc2Te3", "space_group": "P2_1/m", "property": "lattice thermal conductivity", "of": {"temperature_K": 300}, "method": {"name": "the phonons' Boltzmann equation with three-phonon, four-phonon and isotope scattering, and wave-like tunnelling between branches, on forces from r²SCAN+rVV10", "program": "The DFT code, phono3py 4.13 and FourPhonon 1.3, with our own scripts for the force constants", "known_error": "In our test of r²SCAN near 300 K on 44 crystals that are bonded in three dimensions, it lay typically 13% above single crystals' measured values and 50% above polycrystals', and one in ten was off by a factor of 2."}, "notes": ["The conductivity is a mean over directions, for the perfect lattice as it is at 0 K, whether or not that survives to this temperature.", "The force constants were fitted to the forces in 142 randomly displaced supercells, with Born charges found by perturbation theory with r²SCAN.", "The strongest bonds set the cubic forces' share, which says little of a loosely held atom.", "The carriers' medians are weighted by the heat that each mode carries, and that of the free path needn't be the product of the other two. These medians follow whichever modes still carry the heat, so more scattering can raise them.", "The carriers' speed along a direction is only its part that way, and the figures that name no direction are of the mean.", "Branches are counted from the lowest at each wavevector.", "The phonons' mesh has 945 wavevectors, and a listed mode's share of the heat is that of all its equivalent wavevectors together. The modes nearest Γ also stand for the longer waves that the mesh misses, so their shares, and those of the lowest frequencies, depend on the mesh.", "Tunnelling between branches is in the conductivity, and is left out of the shares of the heat and of the medians.", "An element's sites are numbered in the order in which the structure lists them.", "Wavevectors q are in the reciprocal axes of the conventional cell.", "The values leave out spin–orbit coupling.", "The remaining notes are on the crystal's structure and ground state.", "The ground state's two gaps alone don't show whether spin–orbit coupling has inverted the bands.", "With spin–orbit coupling a gap in r²SCAN+rVV10 is usually too narrow, unless the bands are inverted, so it needn't be nearer the real one than the gap without."], "caution": "The crystal's structure or ground state is in some doubt; see the notes after the results.", "values": {"conductivity_W_per_m_K": 3.4, "conductivity_by_axis_W_per_m_K": {"a": 2.6, "b": 4.8, "c": 2.5}, "principal_conductivities_W_per_m_K": [2.2, 3.1, 4.8], "isotopically_pure_conductivity_W_per_m_K": 3.4, "conductivity_in_100_nm_grains_W_per_m_K": 2.1, "conductivity_by_axis_within_one_100_nm_grain_W_per_m_K": {"a": 1.5, "b": 3.3, "c": 1.4}, "frequency_below_which_heat_is_carried_in_100_nm_grains_cm-1": {"50%": 47, "90%": 108}, "percent_of_heat_by_the_lowest_three_branches_in_100_nm_grains": 64, "lattice_thermal_diffusivity_mm2_per_s": 2.5, "isochoric_heat_capacity_MJ_per_m3_K": 1.33, "heat_carriers": {"median_free_path_nm": 49, "median_speed_km_per_s": 1.9, "median_lifetime_ps": 24, "percent_of_heat_capacity_that_carries_half_the_heat": 1.2}, "heat_carriers_along_the_best_direction": {"median_speed_km_per_s": 1.4, "median_lifetime_ps": 18, "percent_of_heat_capacity_that_carries_half_the_heat": 1.6}, "heat_carriers_along_the_worst_direction": {"median_speed_km_per_s": 1.2, "median_lifetime_ps": 35, "percent_of_heat_capacity_that_carries_half_the_heat": 0.39}, "frequency_below_which_heat_is_carried_cm-1": {"50%": 36, "90%": 86}, "percent_of_heat_by_frequency_cm-1": {"0 to 20": 21, "20 to 40": 35, "40 to 60": 23, "60 to 80": 10, "80 to 100": 5, "100 to 120": 2, "120 to 140": 0, "over 140": 5}, "percent_of_heat_by_branch": {"1": 26, "2": 24, "3": 26, "4": 4, "5": 3, "6": 2, "7 to 30": 14}, "modes_that_carry_the_most_heat": [{"branch": 3, "at": "q = (1/9, 0, 0)", "equivalent_wavevectors": 2, "frequency_cm-1": 18, "speed_km_per_s": 3.4, "lifetime_ps": 140, "percent_of_heat": 2.6}, {"branch": 3, "at": "q = (0, 1/15, 0)", "equivalent_wavevectors": 2, "frequency_cm-1": 21, "speed_km_per_s": 3.8, "lifetime_ps": 88, "percent_of_heat": 2.3}, {"branch": 3, "at": "q = (0, 0, 1/7)", "equivalent_wavevectors": 2, "frequency_cm-1": 17, "speed_km_per_s": 3.7, "lifetime_ps": 110, "percent_of_heat": 2.3}, {"branch": 3, "at": "q = (1/9, 1/15, 0)", "equivalent_wavevectors": 4, "frequency_cm-1": 27, "speed_km_per_s": 3.6, "lifetime_ps": 44, "percent_of_heat": 1.6}, {"branch": 2, "at": "q = (0, 1/15, 1/7)", "equivalent_wavevectors": 4, "frequency_cm-1": 16, "speed_km_per_s": 2.2, "lifetime_ps": 100, "percent_of_heat": 1.4}, {"branch": 2, "at": "q = (1/9, 0, −1/7)", "equivalent_wavevectors": 2, "frequency_cm-1": 11, "speed_km_per_s": 1.9, "lifetime_ps": 260, "percent_of_heat": 1.4}, {"branch": 3, "at": "q = (0, 1/15, 1/7)", "equivalent_wavevectors": 4, "frequency_cm-1": 27, "speed_km_per_s": 3.7, "lifetime_ps": 35, "percent_of_heat": 1.4}, {"branch": 2, "at": "q = (1/9, 1/15, 0)", "equivalent_wavevectors": 4, "frequency_cm-1": 17, "speed_km_per_s": 2.1, "lifetime_ps": 100, "percent_of_heat": 1.4}], "heat_capacity_weighted_anharmonic_linewidth_percent_of_frequency": 1.6, "cubic_forces_at_classical_thermal_displacements_percent_of_harmonic": 19, "four_phonon_percent_of_heat_carrying_phonons_scattering": 5, "tunnelling_percent_of_conductivity": 3}, "structure": {"cell": {"a": 7.201, "b": 4.113, "c": 10.368, "beta": 102.78}, "sites": [["Sc", "2e", 0.1324, 0.25, 0.1464], ["Sc", "2e", 0.2701, 0.25, 0.5102], ["Te", "2e", 0.5217, 0.25, 0.3256], ["Te", "2e", 0.748, 0.25, 0.0043], ["Te", "2e", 0.9657, 0.25, 0.6608]], "relaxed_in": "r²SCAN+rVV10", "starting_structure": "a calculated one from the Alexandria database"}, "ground_state": {"method": "r²SCAN+rVV10", "program": "dft", "energy_above_hull_meV_per_atom": 15, "magnetic_order": "none"}, "notes_on_the_results": {"notes": ["The direction of the lowest principal value lies 34° from c.", "The conductivity would be 5% higher without four-phonon scattering, and 1% lower in the relaxation-time approximation.", "Our own correction for the longest sound waves, which phono3py's mesh samples poorly, gives 11% of the conductivity.", "The grains' walls are taken to scatter every phonon. The conductivity in grains includes 0.10 W/(m K) of tunnelling, which was calculated again with the walls' scattering added to the modes' widths. The values by axis within one grain include tunnelling.", "By the fitted force constants, the lowest optical mode at Γ is 57 cm⁻¹, moving the atoms mostly along b, with 79% of its kinetic energy on Te (46% on Te2 and 31% on Te1) and 21% on Sc (12% on Sc1); and the lowest mode of the waves that double the cell, at q = (0, 0, 1/2), is 28 cm⁻¹, moving the atoms mostly along a, with 82% of its kinetic energy on Te (35% on Te3 and 34% on Te1) and 18% on Sc (12% on Sc2). Under 40 cm⁻¹ the fit can be off by tens of cm⁻¹, and can hide a weak instability. A mode can be low because its atoms are heavy, so these shares needn't show which atom is held most loosely.", "A separate calculation of its harmonic spectrum, by frozen waves, found no imaginary mode at its own wavevectors.", "The remaining notes are on the crystal's structure and ground state.", "The crystal lies 15 meV per atom above another structure of this formula, a measured one (COD 9008008) in space group Fddd.", "In r²SCAN+rVV10, a gap as narrow as this crystal's is often half the real one, or less."]}, "run_times": {"this_property": ["Drawing of randomly displaced supercells: 1 s on 4 vCPUs (AMD EPYC).", "r²SCAN+rVV10 single point, 146 runs: from 8 s (40 atoms, 4 k-points) to 48 s (50 atoms, 24 k-points) on 16 vCPUs (AMD EPYC), summing to 37 min.", "r²SCAN DFPT permittivity and Born charges with their ground state (10 atoms, 120 k-points, further k-points of its own for the field's response): 1.9 min on 16 vCPUs (AMD EPYC).", "phono3py and FourPhonon, phonon Boltzmann transport with three-phonon scattering and randomly sampled four-phonon processes, after a fit of force constants to given forces (10 atoms, 945 three-phonon q-points): 6.3 min on 16 vCPUs (AMD EPYC).", "Together these used 12 vCPU-hours."]}}